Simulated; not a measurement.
{"what": "The passage of one W atom through graphene with a divacancy rebuilt as three pentagons and three heptagons.", "series": ["Metals through graphene with a divacancy rebuilt as three pentagons and three heptagons (the metal changes)", "W through openings in graphene (the opening changes)"], "method": "Plane-wave PAW DFT in our DFT code, with a smooth cutoff about 390 eV, Gaussian smearing of 0.05 eV, a dipole correction and a search for lower electronic states at each minimum and top. Structures, and every value that names no other method, are from r²SCAN+rVV10 on a shifted 2×2 k-mesh, at its own lattice constant. The values of HSE06+rVV10, rev-vdW-DF2, RPBE are single points at those structures, and not their own minima or saddles. HSE06's rVV10 has our DFT code's own fitted damping. RPBE has no dispersion. Each value under energies includes the change that r²SCAN+rVV10 gave on a shifted 4×4 k-mesh. The periodic cell is neutral, with one guest, and the sheet free-standing, with no substrate, metal film or field. Energies are static, with no zero-point or thermal terms, and with collinear spin and no spin–orbit coupling.", "search": "The learned potential PET-MAD-S 1.6 proposed the structures: it dropped the atom on up to ten spots of each face (or of one, where they're alike) and put it at 16 random places in the sheet, all within 2.3 Å of the defect's middle, and relaxed 10 ways through, of which 3 had their minima relaxed in DFT. The minima and tops given here were then relaxed in r²SCAN+rVV10, with every atom free and the cell fixed, the tops by a climbing elastic band. The atom was also dropped into the widest channel in r²SCAN+rVV10 itself. The path is the lowest over all those hops, which may be joined through copies by symmetry. Hops that looked far lower than the highest weren't climbed. No path was tried on which the atom stays behind in place of one of the sheet's, so a lower route may exist.", "lab_check": "The barriers are unchecked, as we found no measured one for a metal's passage through a known opening. Against related measurements, mostly on supported sheets or bulk crystals, r²SCAN+rVV10 missed two of our marks. Taking a top under the free atom's energy plus 0.3 eV as passable, it gave 4 of 5 reported outcomes (3 of them inferred with DFT's help), but not the only one that was blocked, Au at bilayer silica. For K on graphene it gave a binding 46% (0.46 eV) stronger, and a height just over 7% lower, than those on graphite, against marks of 25% and 7%. It met our marks on 6 bond lengths in graphene's holes (1.2% off on average; 4 are EXAFS fits of N-doped carbon powders) and on adatoms' sites and magnetism (5 of 6 right, but not Co's site).", "known_errors": "The search can miss a lower path or minimum. A second one, with other random starts and twice the effort, moved 5 of 58 random cases' barriers by over 0.1 eV: one down by 0.4 eV (53%), and four up by 8 to 14%. Another learned potential led DFT to a barrier over 0.1 eV lower in 2 of 27 (by 4 to 5%), and to such a deeper minimum in 1 of 28 (by 7% of its binding). Cells about twice as large moved 10 barriers by 0.05 eV on average (1.5% of their mean, but 45% of the smallest), and their binding energies by up to 7%, though the cases that depend most on the k-mesh weren't among them. In 4 cases VASP, on the same structures, differed by up to 0.02 eV in the barrier (at most 8%) and up to 0.13 eV in the binding energy (29% of that one).", "definitions": "A minimum counts if the guest has pulled none of the sheet's atoms from its place and lies within 3.1 Å of the defect's axis, or else only where no other was found. A landing is the lowest such one that an atom dropped from that side relaxed into, which can lie within the sheet, or at which the proposed paths stopped at over 0.5 Å from the middle on that side, if the way from there has the same top. A barrier is the path's top over that landing, so it leaves out the energy to get away again afterwards. The binding energy is the free atom's and the empty sheet's, less that of the deepest minimum that counts, which needn't lie on the path. A height is over the sheet's middle plane, as that lies about the atom. The solid metal is bcc W.", "empty_sheet": {"cell": "C70", "unstrained_lattice_constant_A": 2.455, "faces_are_alike": true, "widest_straight_channel_radius_to_the_nuclei_A": 1.59, "buckling_A": 0.01, "cell_moment_muB": {"r²SCAN+rVV10": 0.0, "HSE06+rVV10": 0.0, "rev-vdW-DF2": 0.0, "RPBE": 0.0}, "about_the_moments": "On the finer k-mesh r²SCAN+rVV10 gives the cell 0.72 μB, so these moments, and the splitting of any levels, come partly from the coarser one.", "work_function_of_the_upper_face_eV": 4.74, "about": "This is the lowest form that was found from starts near the plain cut. One whose atoms have hopped to other sites could be lower."}, "free_atom_moment_muB": {"r²SCAN+rVV10": 6.0, "HSE06+rVV10": 6.0, "rev-vdW-DF2": 6.0, "RPBE": 6.0}, "outcome": "In r²SCAN+rVV10 the cell's moment is 0 μB at the upper landing and 2 at the top, so the barrier assumes that the spin changes freely on the way.", "energies": {"barrier_from_above_eV": {"r²SCAN+rVV10": 2.62, "HSE06+rVV10": 2.67, "rev-vdW-DF2": 2.72, "RPBE": 2.67}, "binding_energy_eV": {"r²SCAN+rVV10": 2.97, "HSE06+rVV10": 3.02, "rev-vdW-DF2": 3.33, "RPBE": 2.12}, "top_over_the_free_atom_eV": {"r²SCAN+rVV10": -0.35, "HSE06+rVV10": -0.35, "rev-vdW-DF2": -0.6, "RPBE": 0.55}, "deepest_minimum_over_the_solid_metal_eV": {"r²SCAN+rVV10": 5.39}, "top_over_the_solid_metal_eV": {"r²SCAN+rVV10": 8.01}, "deepest_minimum_over_an_adatom_on_the_perfect_sheet_eV": {"r²SCAN+rVV10": -2.38, "HSE06+rVV10": -2.47, "rev-vdW-DF2": -2.65, "RPBE": -2.07}, "top_over_an_adatom_on_the_perfect_sheet_eV": {"r²SCAN+rVV10": 0.24, "HSE06+rVV10": 0.2, "rev-vdW-DF2": 0.07, "RPBE": 0.6}}, "agreement": {"barrier_from_above": "The 4 functionals span 0.10 eV (4% of r²SCAN+rVV10's value), and agree on the sign.", "binding_energy": "The 4 functionals span 1.21 eV (41% of r²SCAN+rVV10's value), and agree on the sign.", "top_over_the_free_atom": "The 4 functionals span 1.15 eV (329% of r²SCAN+rVV10's value), and differ in sign."}, "rates": {"about": "log₁₀ of the passages a second of an atom at the upper landing, by Arrhenius's law with an assumed, and not calculated, attempt frequency of 10¹³ per second. It leaves out getting away on the far side, and the atom's leaving by easier ways.", "at_100_C": {"r²SCAN+rVV10": -22.4, "HSE06+rVV10": -23.1, "rev-vdW-DF2": -23.7, "RPBE": -23.1, "spread_in_decades": 1.4}, "at_400_C": {"r²SCAN+rVV10": -6.6, "HSE06+rVV10": -7.0, "rev-vdW-DF2": -7.4, "RPBE": -7.0, "spread_in_decades": 0.7}}, "landing_from_above": {"height_A": 1.01, "nearest_neighbours_A": {"C": [1.93, 1.95, 1.96, 2.01, 2.41]}, "guest_hirshfeld_moment_muB": 0.44, "guest_bader_charge_e": 1.54, "sheet_bonds_opened": ["C–C from 1.52 to 2.50 Å", "C–C from 1.49 to 2.50 Å"], "largest_move_of_a_sheet_atom_A": 1.27, "cell_moment_muB": {"r²SCAN+rVV10": 0.0, "HSE06+rVV10": 0.0, "rev-vdW-DF2": 0.0, "RPBE": 0.0}, "work_function_of_the_upper_face_eV": 4.42}, "top_of_the_path": {"height_A": -0.02, "nearest_neighbours_A": {"C": [1.94, 1.95, 2.01, 2.08, 2.24, 2.25, 2.28]}, "guest_hirshfeld_moment_muB": 1.05, "guest_bader_charge_e": 1.79, "sheet_bonds_opened": ["C–C from 1.52 to 2.62 Å", "C–C from 1.52 to 2.81 Å"], "largest_move_of_a_sheet_atom_A": 0.99, "cell_moment_muB": {"r²SCAN+rVV10": 2.0, "HSE06+rVV10": 2.0, "rev-vdW-DF2": 0.99, "RPBE": 1.9}, "work_function_of_the_upper_face_eV": 4.62, "energy_of_bending_the_sheet_alone_eV": 9.25}, "path": {"about": "From above to below, in r²SCAN+rVV10, without the finer mesh. Energies count from the landing from above, and the images' include the smearing's entropy.", "steps": [{"minimum_eV": 0.0, "height_A": 1.01, "nearest_neighbours_A": {"C": [1.93, 1.95, 1.96, 2.01, 2.41]}}, {"hop": "not climbed, as it looked far lower than the highest"}, {"minimum_eV": 0.33, "height_A": 1.07, "nearest_neighbours_A": {"C": [1.94, 1.94, 2.07, 2.07, 2.16]}}, {"hop": "climbed", "top_eV": 2.6, "images_height_A": [1.07, 1.0, 0.82, -0.02, -0.98, -1.07], "images_eV": [0.33, 0.42, 0.64, 2.62, 0.62, 0.33], "images_cell_moment_muB": [0.0, 0.0, 0.0, 0.0, 0.0, 0.0]}, {"minimum_eV": 0.33, "height_A": -1.07, "nearest_neighbours_A": {"C": [1.94, 1.94, 2.07, 2.07, 2.16]}}, {"hop": "not climbed, as it looked far lower than the highest"}, {"minimum_eV": 0.0, "height_A": -1.01, "nearest_neighbours_A": {"C": [1.93, 1.95, 1.96, 2.01, 2.41]}}], "crosses_this_far_from_the_axis_A": 1.7, "higher_paths_tops_eV": [2.65]}, "structures": {"about": "Cartesian positions in Å, from r²SCAN+rVV10, of the guest and of 24 of the sheet's atoms about its way.", "cell": [[14.728, 0.0, 0.0], [-7.364, 12.755, 0.0], [0.0, 0.0, 14.0]], "empty": ["C -0.17 2.70 0.00", "C 2.36 -2.65 0.00", "C 3.62 -3.43 0.00", "C 2.42 -1.20 0.00", "C 2.42 1.20 0.00", "C 3.75 0.69 0.00", "C 1.12 3.37 0.00", "C 2.36 2.65 0.00", "C 3.75 -0.70 0.00", "C 4.96 -1.40 0.00", "C -3.47 0.72 0.00", "C -1.26 -5.00 0.00", "C -2.48 -2.90 0.00", "C -1.27 -3.59 0.00", "C -3.48 -0.72 0.00", "C -2.25 -1.50 0.00", "C -2.25 1.50 0.00", "C 1.16 -4.84 0.00", "C -0.17 -2.70 0.00", "C 1.12 -3.37 0.00", "C 0.00 0.00 0.00", "C 1.49 0.00 0.00", "C -0.74 1.29 0.00", "C -0.74 -1.29 0.00"], "landing_from_above": ["W 0.59 -1.19 1.34", "C -0.23 2.76 0.13", "C 2.48 -2.75 -0.02", "C 3.71 -3.49 -0.13", "C 2.60 -1.30 0.01", "C 2.49 1.15 0.02", "C 3.82 0.66 -0.12", "C 1.10 3.35 0.11", "C 2.36 2.61 0.09", "C 3.87 -0.74 -0.13", "C 5.05 -1.44 -0.20", "C -3.55 0.77 0.12", "C -1.23 -4.98 0.14", "C -2.47 -2.88 0.38", "C -1.21 -3.57 0.31", "C -3.61 -0.69 0.24", "C -2.48 -1.47 0.54", "C -2.38 1.62 0.09", "C 1.23 -4.93 -0.05", "C 0.03 -2.86 0.35", "C 1.25 -3.51 0.08", "C -0.63 0.30 0.96", "C 1.71 -0.11 0.19", "C -0.94 1.49 0.36", "C -1.31 -0.87 1.06"], "top_of_the_path": ["W 0.80 -1.53 -0.14", "C -0.23 2.83 0.13", "C 2.53 -2.85 -0.73", "C 3.73 -3.56 -0.46", "C 2.66 -1.42 -0.67", "C 2.36 1.23 0.37", "C 3.67 0.63 0.11", "C 1.10 3.42 0.22", "C 2.34 2.69 0.31", "C 3.79 -0.73 -0.28", "C 5.02 -1.43 -0.24", "C -3.51 0.76 0.21", "C -1.27 -5.07 -0.25", "C -2.38 -2.86 0.03", "C -1.26 -3.66 -0.40", "C -3.50 -0.69 0.27", "C -2.25 -1.43 0.34", "C -2.33 1.61 0.13", "C 1.21 -5.02 -0.45", "C -0.12 -3.06 -0.92", "C 1.19 -3.64 -0.78", "C -0.21 0.38 0.59", "C 1.24 0.34 0.66", "C -0.88 1.53 0.19", "C -0.92 -0.89 0.68"]}, "run_times": ["relaxation with r²SCAN+rVV10 in our DFT code (2 atoms): 4 s on 8 vCPUs (AMD EPYC).", "starting structures, relaxed by the learned potential PET-MAD-S 1.6 (70 atoms): 69 s on 4 vCPUs (AMD EPYC).", "r²SCAN+rVV10 relaxations in our DFT code, with searches for lower electronic states, 13 runs (70 to 71 atoms): 52 to 510 s each on 16 vCPUs (AMD EPYC, Intel Xeon).", "a search for resting places and paths, by the learned potential PET-MAD-S 1.6 (71 atoms): 1,502 s on 8 vCPUs (AMD EPYC).", "r²SCAN+rVV10 climbing elastic band in our DFT code, with a search for lower electronic states at its top, 5 runs (71 atoms): 576 to 1,468 s each on 16 vCPUs (AMD EPYC, Intel Xeon).", "single points in our DFT code, with searches for lower electronic states, by r²SCAN+rVV10, rev-vdW-DF2, RPBE, 4 runs (1 to 71 atoms): 28 to 375 s each on 16 vCPUs (AMD EPYC).", "HSE06+rVV10 single point in our DFT code, started from r²SCAN+rVV10's, with searches for lower electronic states, 4 runs (1 to 71 atoms): 19 to 25 s each on one H200.", "single points in our DFT code, with searches for lower electronic states, by r²SCAN+rVV10 (70 atoms): 234 s on 16 vCPUs (AMD EPYC).", "r²SCAN+rVV10 relaxation of the solid metal in our DFT code (1 atoms): 7 s on 8 vCPUs (AMD EPYC)."]}